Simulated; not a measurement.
{"formula": "Ag2HgAuF8", "space_group": "P-1", "property": "band gap", "method": {"name": "HSE06, without phonons or spin–orbit coupling", "program": "dft", "known_error": "In our tests HSE06 and r²SCAN disagreed on which magnets are half-metals, as on Co₂MnSi and Co₂FeSi, and we have no test of one spin's gap against measurement."}, "notes": ["HSE06 exaggerates a metal's splitting of the spins, and can make a half-metal of one that really has no such gap, or no moments.", "The calculation keeps the crystal's symmetry, so it could miss a gap that needs orbitals or charges to order, or atoms to pair.", "The remaining notes are on the crystal's structure and ground state.", "Without a U, r²SCAN can turn an insulating oxide or halide with moments into a metal.", "r²SCAN can give a metal moments that are too large, or that the real one lacks, and can choose the wrong order."], "values": {"band_gap_eV": 0.0, "gap_of_one_spin_eV": 2.91, "sizes_of_the_largest_moments_within_atomic_spheres_μB": {"Ag": 0.33}}, "structure": {"cell": {"a": 4.057, "b": 5.311, "c": 8.195, "alpha": 88.18, "beta": 89.19, "gamma": 87.49}, "sites": [["Ag", "2i", 0.4712, 0.5139, 0.2399], ["Hg", "1a", 0, 0, 0], ["Au", "1b", 0, 0, 0.5], ["F", "2i", 0.065, 0.2906, 0.8], ["F", "2i", 0.0913, 0.2033, 0.3038], ["F", "2i", 0.3702, 0.7587, 0.4603], ["F", "2i", 0.4519, 0.7592, 0.9491]], "relaxed_in": "r²SCAN", "starting_structure": "a calculated one from the Alexandria database"}, "ground_state": {"method": "r²SCAN", "program": "dft", "energy_above_hull_meV_per_atom": 59, "band_gap_eV": 0.0, "band_gap_with_spin_orbit_eV": 0.0, "magnetic_order": "ferromagnetic"}, "notes_on_the_results": {"notes": ["The bands touch, cross or nearly do, so any gap is under 0.05 eV.", "The band edges aren't followed once the gap has closed, so how far the bands overlap or have crossed is unknown.", "It is a half-metal in HSE06: the majority spin has a gap of 2.91 eV, with the Fermi level about 1.3 eV above the gap's lower edge.", "In r²SCAN it is a half-metal too.", "The remaining notes are on the crystal's structure and ground state.", "The ground state's Fermi level lies about 0.2 eV below a gap of about 0.9 eV, with 1 hole between them for every 12 atoms."]}, "run_times": {"this_property": ["HSE06 single point with band energies, 2 runs (12 atoms, 96 k-points, bands at 12 k-points, spin-polarised): 68 s to 1.7 min each on 16 vCPUs (Intel Xeon).", "PBEsol+U single point, 2 runs (12 atoms, 18 k-points, spin-polarised): 11 to 14 s each on 4 vCPUs (Intel Xeon).", "PBEsol+U search for the lowest filling of the orbitals (12 atoms, 18 k-points, spin-polarised, light settings): 55 s on 4 vCPUs (Intel Xeon).", "Together these used 50 vCPU-minutes."]}}